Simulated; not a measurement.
{"formula": "LiBa2PuO6", "space_group": "Fm-3m", "property": "altermagnetism and spin splitting", "method": {"name": "r²SCAN+U (U = 1 eV on Pu)", "program": "dft", "known_error": "Its classing of a given order agreed with a second analysis for all 137 antiferromagnets in our tests, so it is as sure as the calculated order and structure."}, "notes": ["These values belong to the calculated collinear order, which may well not be the real one, and another order would have others.", "The values leave out spin–orbit coupling.", "The remaining notes are on the crystal's structure and ground state.", "The moments on plutonium are the spins alone, without the orbital moment, which opposes the spin and is usually as large or larger. The real moments on plutonium, and their order, may be quite different, or they may vanish.", "With spin–orbit coupling a gap in r²SCAN+U is usually too narrow, so it needn't be nearer the real one than the gap without.", "r²SCAN+U can choose the wrong magnetic order, or give one to a crystal that really has none."], "values": {"is_altermagnet": false, "largest_spin_moment_within_a_sphere_μB": 1.23}, "structure": {"cell": {"a": 8.343}, "sites": [["Li", "4a", 0, 0, 0], ["Ba", "8c", 0.25, 0.25, 0.25], ["Pu", "4b", 0.5, 0.5, 0.5], ["O", "24e", 0.2605, 0, 0]], "relaxed_in": "r²SCAN+U (U = 1 eV on Pu)", "starting_structure": "a calculated one from the Alexandria database"}, "ground_state": {"method": "r²SCAN+U", "program": "dft", "energy_above_hull_meV_per_atom": 0, "magnetic_order": "antiferromagnetic"}, "notes_on_the_results": {"notes": ["In the calculated order, spins are opposed in 2/3 of the Pu–Pu pairs at 5.90 Å and in none at 8.34 Å. The real crystal's pattern can be another.", "It isn't an altermagnet, since a translation takes one spin's atoms to the other's, which makes the two spins' bands the same at every k-point. None of the orders that were searched is one.", "The remaining notes are on the crystal's structure and ground state.", "The crystal's relaxation began in space group C2/m with 10 atoms in the primitive cell, and ended within 0.03 Å of the higher symmetry of space group Fm-3m."]}}